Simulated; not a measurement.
{"formula": "Zn2GeO4", "space_group": "R-3", "property": "the gap and the moments in a hybrid functional", "method": {"name": "a hybrid functional, starting from the crystal as relaxed in r²SCAN", "program": "dft", "settings": {"hybrid": "r2SCAN0"}, "run_in": "r²SCAN0", "as_run": ["The DFT code calculated the crystal as relaxed in r²SCAN, with no atom moved, in r²SCAN0, which has 25% exact exchange at every range, with the rest of exchange and correlation from r²SCAN."], "in_general": "Bands and any moments are made self-consistent in the hybrid from the ground state's magnetic order, with atoms held and without spin–orbit coupling. The less a crystal screens, the more exact exchange it needs. In our tests against 125 nonmagnetic solids' measured gaps, HSE06 was mostly nearer where PBE0 gave under 5 eV, which averaged 0.5 too wide. PBE0 was nearer above. Beyond 6.5 eV both fell short. The DFT code gives the levels and the moments, and our own scripts find the band edges among them."}, "notes": ["The DFT code calculated the crystal as relaxed in r²SCAN, with no atom moved, in r²SCAN0, which has 25% exact exchange at every range, with the rest of exchange and correlation from r²SCAN."], "structure": {"cell": {"a": 14.249, "c": 9.516}, "sites": [["Zn", "18f", 0.0215, 0.2117, 0.0843], ["Zn", "18f", 0.0243, 0.2152, 0.4172], ["Ge", "18f", 0.0196, 0.2143, 0.7498], ["O", "18f", 0.0027, 0.3279, 0.7485], ["O", "18f", 0.0842, 0.2088, 0.9037], ["O", "18f", 0.0877, 0.2106, 0.5976], ["O", "18f", 0.1015, 0.2142, 0.2501]], "relaxed_in": "r²SCAN", "starting_structure": "a measured one from the Crystallography Open Database"}, "values": {"band_gap_by_r²SCAN0_in_eV": 5.14}, "notes_on_the_results": {"notes": ["Band gap (r²SCAN0): 5.14 eV, direct, at Γ. r²SCAN's own gap is 2.73 eV, and direct."]}, "run_times": {"this_calculation": ["r²SCAN0 single point with band energies (42 atoms, 3×3×3 k-mesh, bands at 3 k-points): 52 s on 32 vCPUs (AMD EPYC)."]}}